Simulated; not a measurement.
{"material": "amorphous SiO₂/largely crystalline HfO₂ with an oxide layer of 50% B and 50% Sr", "family": "dipole layers between amorphous silica and largely crystalline hafnia", "design": {"dopant": "B", "codopant": "Sr", "share": 50}, "added_cations_1e14_per_cm2": {"B": 3.63, "Sr": 3.63}, "method": "Learned potentials made this structure. NEP89 quenched the two films, and PET-MAD relaxed them, and then, with every mass set to 25 u, melted the middle of the stack at 5000 K, held it at 3200 K for 4.5 ps, cooled it to 1400 K in 9 ps and then to 100 K, and relaxed it. r²SCAN at 500 eV (PAW, Γ point, dipole correction) then relaxed it for up to 12 steps, towards 0.12 eV/Å. Atoms tagged 0 stayed where the potentials put them, and those tagged 2 moved as one body. The undoped stacks' and crystalline oxides' values were calculated beforehand in the DFT code, with the same PAW files. A threshold shift is the vacuum step of a blank, which is the same stack with a layer of HfO₂, less this stack's.", "check_against_measurements": "This method missed its check: for six elements, differences between mean shifts were 0.32 V off, where 0.25 was allowed and predicting no change gives 0.44. That supports a large change's direction, and not its size. The other quantities are unchecked. No measured shift was compared for B. Measured with Sr alone, in other stacks: the most negative of five caps of unknown dose (Kirsch et al., Applied Physics Letters, 2008), whose shifts were 0.25 to 0.6 V in size (Sivasubramani et al., VLSI Symposium 2007).", "limits": "There is no silicon channel, gate metal or fixed charge, and the layer was put at the interface by hand. The potentials have no explicit long-range electrostatics. PET-MAD's energies favour large dipoles more than r²SCAN's do, so it probably exaggerates differences between layers. The slab's free faces can set its gap. The melt's height is fixed by an assumed volume for each oxide, which the added thickness mostly repeats.", "note": "This is one small glass. Its step scatters from glass to glass by 0.6 to 1.2 V, depending on the layer, so only the mean of many is a prediction. A state's shares are as the DFT code divides it among the atoms, and another division would give other shares.", "zero_of_the_shifts": "The blank only adds HfO₂ to HfO₂, which should shift nothing, yet its vacuum step lies 0.26 ± 0.05 V from that of the stack with no layer, for an unknown cause. So the zero of these shifts is unsure by about that much, and those from the blank were mostly more negative than the measured ones.", "threshold_shift_of_all_cells_V": {"mean": -0.779, "standard_error": 0.09, "cells": 127, "mean_from_the_stack_with_no_layer": -0.516}, "r2SCAN": {"vacuum_step_hafnia_less_silica_eV": 0.804, "slab_gap_eV": 3.127, "highest_filled_state_shares": {"O": 0.95, "Si": 0.0, "Hf": 0.05, "B": 0.0, "Sr": 0.0}, "lowest_empty_state_shares": {"O": 0.68, "Si": 0.31, "Hf": 0.0, "B": 0.0, "Sr": 0.01}, "threshold_shift_V": -2.807, "largest_force_left_eV_per_angstrom": 0.322, "dopants": {"B": {"effective_coordination_number": 2.91, "oxygen_bond_angstrom": 1.376, "share_of_its_oxygens_on_Si": 0.17, "share_of_its_oxygens_on_Hf": 0.75}, "Sr": {"effective_coordination_number": 5.54, "oxygen_bond_angstrom": 2.532, "share_of_its_oxygens_on_Si": 0.68, "share_of_its_oxygens_on_Hf": 0.45}}, "Si_O_Si_bridges": 42, "oxygens_on_one_Si": 12, "O_O_bonds": 0}, "structure_from_the_learned_potentials": {"cell_angstrom": [10.5, 10.5, 30.0], "elements": "O O Si O Si Si Si O O O O Si O O O O O O O Si O Si O Si O Si Si O O Si O Si O O O O O Si O O Si O Si Si O O Si O O O O Si Si O O O Si O Si O O O O O O O O Si O Si Si O Hf O O Hf O Hf O O Hf O Hf O O O O O Hf Hf O O Hf O O O O Hf O O Hf O O O O O O O Hf Hf O O O O Hf O Hf O Hf Hf O O Hf Hf Hf O O Hf O O Hf O Hf O O O O Hf O Hf O O O O O B Sr B Sr Sr Sr O O O O B O O O O O B", "tags": "011100011011011010010101011011011011110001000101111110110001100010011101221111111222212112211211212112111122122121222221122211212222211122112121111111111111111111", "positions_angstrom": [[1.367, 3.552, 9.478], [0.855, 5.45, 10.886], [7.104, 4.52, 9.94], [4.242, 4.959, 13.106], [2.68, 0.043, 7.683], [1.785, 3.06, 7.982], [7.221, 2.867, 6.367], [3.648, 8.693, 11.162], [8.694, 8.974, 11.323], [1.906, 1.447, 7.915], [6.2, 9.426, 11.817], [4.91, 8.491, 12.133], [5.672, 4.278, 9.07], [0.148, 8.189, 14.579], [4.202, 0.631, 13.929], [3.459, 10.0, 9.029], [2.414, 3.428, 14.48], [0.466, 3.497, 7.056], [2.461, 7.602, 9.008], [10.491, 4.599, 16.723], [6.526, 1.433, 5.965], [2.716, 3.288, 16.125], [8.234, 2.994, 7.719], [7.49, 10.032, 11.004], [9.153, 5.465, 6.989], [4.825, 5.444, 11.654], [8.69, 2.428, 11.726], [6.089, 9.77, 7.199], [10.235, 2.17, 11.758], [4.101, 9.745, 14.706], [8.081, 5.749, 9.307], [10.323, 8.979, 11.287], [2.323, 3.591, 12.004], [5.876, 3.805, 6.58], [0.417, 0.374, 14.992], [0.184, 7.549, 11.896], [6.274, 4.833, 11.327], [2.076, 4.45, 10.624], [10.291, 7.312, 8.302], [7.688, 7.738, 7.777], [4.943, 3.433, 7.89], [8.547, 9.656, 14.52], [8.811, 6.591, 8.11], [9.366, 3.856, 6.836], [3.839, 0.305, 6.535], [5.365, 6.971, 11.85], [5.399, 0.698, 6.932], [3.558, 5.238, 10.584], [7.566, 5.365, 14.506], [7.788, 1.009, 11.543], [4.028, 4.24, 16.303], [0.412, 6.029, 12.321], [8.744, 4.404, 14.066], [5.242, 8.067, 8.989], [8.238, 3.073, 13.223], [9.712, 4.496, 18.165], [3.756, 8.474, 9.561], [8.5, 3.417, 5.447], [6.584, 8.789, 8.367], [5.118, 9.608, 15.966], [9.624, 5.346, 12.986], [1.533, 9.385, 7.386], [3.312, 3.668, 7.68], [7.314, 9.8, 9.416], [4.633, 8.518, 13.696], [0.505, 9.265, 9.779], [5.182, 1.82, 8.122], [10.179, 9.668, 14.2], [9.637, 4.02, 15.41], [2.7, 4.519, 13.341], [1.046, 8.33, 8.565], [0.146, 9.958, 12.588], [8.369, 9.683, 23.019], [4.871, 0.618, 24.546], [8.628, 6.772, 20.475], [1.485, 7.545, 15.942], [5.449, 1.798, 17.628], [5.26, 0.494, 19.222], [6.425, 6.818, 18.699], [4.844, 9.682, 20.886], [8.6, 0.008, 18.811], [10.117, 5.551, 22.737], [1.365, 4.432, 23.023], [3.119, 0.295, 22.734], [3.118, 5.542, 22.728], [4.645, 1.958, 20.376], [10.119, 0.3, 22.726], [1.738, 1.68, 19.484], [2.874, 3.074, 20.35], [6.619, 7.018, 24.119], [1.367, 0.617, 24.547], [1.376, 3.802, 16.837], [5.302, 8.235, 17.51], [1.365, 3.059, 24.497], [4.993, 4.38, 20.942], [0.156, 6.169, 16.457], [4.864, 3.06, 24.501], [10.028, 5.075, 20.115], [3.117, 3.016, 22.541], [0.15, 0.92, 17.84], [6.601, 3.07, 20.482], [8.366, 5.87, 24.553], [3.255, 4.359, 18.963], [1.523, 9.198, 20.767], [1.209, 4.194, 20.895], [9.946, 0.999, 19.999], [10.118, 8.274, 22.54], [6.618, 8.272, 22.536], [4.781, 5.593, 19.291], [10.119, 7.021, 24.125], [4.868, 5.869, 24.542], [6.139, 3.946, 18.625], [10.119, 3.024, 22.539], [7.409, 8.207, 16.111], [3.119, 7.015, 24.116], [3.118, 8.268, 22.532], [10.12, 1.767, 24.121], [6.62, 0.299, 22.729], [6.619, 1.765, 24.124], [1.581, 0.178, 16.659], [9.523, 8.83, 18.609], [8.37, 0.617, 24.547], [1.368, 9.682, 23.018], [3.119, 1.765, 24.125], [10.209, 8.271, 20.356], [8.278, 4.139, 20.838], [8.368, 8.312, 24.492], [3.381, 8.447, 20.237], [4.868, 8.31, 24.49], [8.37, 3.059, 24.494], [4.868, 4.427, 23.022], [6.619, 5.547, 22.731], [8.369, 4.434, 23.024], [1.415, 8.85, 17.361], [2.859, 1.719, 16.4], [8.068, 10.486, 16.73], [1.371, 8.311, 24.491], [4.87, 9.681, 23.018], [0.679, 6.64, 19.875], [6.924, 7.888, 20.43], [1.37, 5.87, 24.548], [2.602, 9.349, 15.172], [6.613, 3.02, 22.543], [8.322, 9.416, 20.836], [7.156, 1.327, 19.667], [0.48, 1.243, 19.184], [7.424, 7.497, 13.714], [4.076, 5.639, 16.147], [6.351, 1.376, 15.232], [1.686, 1.405, 12.992], [7.588, 5.584, 16.956], [4.919, 7.068, 20.744], [3.938, 9.652, 18.48], [6.869, 3.298, 16.467], [1.693, 5.798, 13.316], [8.011, 9.4, 15.934], [3.727, 7.222, 18.544], [2.992, 6.272, 15.638], [5.188, 6.32, 16.522], [8.097, 3.365, 10.489], [6.581, 9.337, 18.804], [6.124, 3.001, 17.53]]}, "structure_after_r2SCAN": {"cell_angstrom": [10.5, 10.5, 30.0], "elements": "O O Si O Si Si Si O O O O Si O O O O O O O Si O Si O Si O Si Si O O Si O Si O O O O O Si O O Si O Si Si O O Si O O O O Si Si O O O Si O Si O O O O O O O O Si O Si Si O Hf O O Hf O Hf O O Hf O Hf O O O O O Hf Hf O O Hf O O O O Hf O O Hf O O O O O O O Hf Hf O O O O Hf O Hf O Hf Hf O O Hf Hf Hf O O Hf O O Hf O Hf O O O O Hf O Hf O O O O O B Sr B Sr Sr Sr O O O O B O O O O O B", "tags": "011100011011011010010101011011011011110001000101111110110001100010011101221111111222212112211211212112111122122121222221122211212222211122112121111111111111111111", "positions_angstrom": [[1.367, 3.552, 9.478], [0.974, 5.682, 10.662], [7.114, 4.517, 9.934], [4.248, 5.02, 13.022], [2.68, 0.043, 7.683], [1.785, 3.06, 7.982], [7.221, 2.867, 6.367], [3.646, 8.678, 11.152], [8.74, 9.304, 11.385], [1.906, 1.447, 7.915], [6.204, 9.425, 11.794], [4.925, 8.467, 12.103], [5.672, 4.278, 9.07], [0.393, 8.143, 14.537], [3.957, 0.501, 13.555], [3.459, 10.0, 9.029], [2.366, 3.574, 14.375], [0.466, 3.497, 7.056], [2.461, 7.602, 9.008], [10.566, 4.537, 16.547], [6.526, 1.433, 5.965], [2.794, 3.318, 15.972], [8.234, 2.994, 7.719], [7.426, 10.147, 10.99], [9.153, 5.465, 6.989], [4.856, 5.463, 11.587], [8.628, 2.409, 11.666], [6.089, 9.77, 7.199], [10.119, 1.942, 11.669], [4.144, 9.772, 14.537], [8.081, 5.749, 9.307], [10.335, 9.04, 11.295], [2.225, 3.779, 11.975], [5.876, 3.805, 6.58], [0.805, 0.3, 14.963], [-0.232, 7.501, 11.831], [6.293, 4.79, 11.321], [2.105, 4.547, 10.55], [10.291, 7.312, 8.302], [7.688, 7.738, 7.777], [4.943, 3.433, 7.89], [8.852, 9.708, 14.432], [8.811, 6.591, 8.11], [9.366, 3.856, 6.836], [3.839, 0.305, 6.535], [5.422, 6.984, 11.702], [5.399, 0.698, 6.932], [3.624, 5.239, 10.478], [7.884, 5.553, 14.287], [7.51, 1.159, 11.483], [4.157, 4.235, 16.075], [0.425, 6.069, 12.133], [8.892, 4.392, 13.908], [5.242, 8.067, 8.989], [8.208, 3.082, 13.15], [9.713, 4.48, 17.94], [3.756, 8.474, 9.561], [8.5, 3.417, 5.447], [6.584, 8.789, 8.367], [5.332, 9.932, 15.635], [9.855, 5.04, 12.714], [1.533, 9.385, 7.386], [3.312, 3.668, 7.68], [7.314, 9.8, 9.416], [4.666, 8.437, 13.66], [0.505, 9.265, 9.779], [5.182, 1.82, 8.122], [10.5, 9.655, 14.21], [9.775, 3.924, 15.214], [2.673, 4.729, 13.315], [1.046, 8.33, 8.565], [0.439, 9.858, 12.565], [8.318, 9.922, 22.63], [4.82, 0.857, 24.157], [8.562, 6.993, 20.164], [1.62, 7.487, 15.964], [5.518, 2.056, 17.244], [5.201, 0.733, 18.79], [6.471, 7.036, 18.33], [4.731, 9.931, 20.464], [8.652, 0.324, 18.514], [10.065, 5.79, 22.348], [1.313, 4.671, 22.634], [3.068, 0.534, 22.345], [3.066, 5.781, 22.339], [4.632, 2.189, 19.965], [10.068, 0.539, 22.337], [1.796, 1.925, 19.137], [2.904, 3.37, 19.988], [6.568, 7.257, 23.73], [1.316, 0.856, 24.158], [1.463, 3.783, 16.749], [5.428, 8.386, 17.058], [1.313, 3.298, 24.108], [4.94, 4.603, 20.541], [0.217, 6.105, 16.255], [4.812, 3.299, 24.112], [9.997, 5.194, 19.844], [3.065, 3.255, 22.152], [0.276, 0.902, 17.613], [6.554, 3.266, 20.113], [8.315, 6.11, 24.164], [3.221, 4.697, 18.595], [1.451, 9.41, 20.382], [1.217, 4.405, 20.528], [9.903, 1.532, 19.601], [10.066, 8.513, 22.151], [6.566, 8.511, 22.147], [4.798, 5.838, 18.896], [10.067, 7.26, 23.736], [4.817, 6.108, 24.153], [6.16, 4.194, 18.257], [10.068, 3.263, 22.15], [7.458, 8.39, 15.872], [3.068, 7.254, 23.727], [3.067, 8.507, 22.143], [10.068, 2.006, 23.732], [6.568, 0.538, 22.34], [6.568, 2.004, 23.735], [1.965, 0.086, 16.841], [9.37, 9.039, 18.289], [8.318, 0.856, 24.158], [1.317, 9.921, 22.629], [3.067, 2.004, 23.736], [10.164, 8.414, 19.97], [8.198, 4.368, 20.47], [8.316, 8.551, 24.104], [3.316, 8.683, 19.871], [4.816, 8.549, 24.101], [8.319, 3.298, 24.106], [4.816, 4.666, 22.633], [6.568, 5.786, 22.342], [8.317, 4.673, 22.636], [1.335, 8.768, 17.372], [2.994, 1.759, 16.151], [8.058, 10.709, 16.456], [1.319, 8.55, 24.102], [4.818, 9.92, 22.629], [0.593, 6.779, 19.464], [6.901, 8.141, 20.062], [1.319, 6.109, 24.159], [2.899, 9.189, 15.396], [6.562, 3.259, 22.155], [8.28, 9.69, 20.454], [7.114, 1.526, 19.292], [0.517, 1.519, 18.854], [7.715, 7.668, 13.483], [4.179, 5.622, 15.849], [6.422, 1.598, 14.94], [1.7, 1.516, 12.979], [7.761, 5.777, 16.737], [4.858, 7.3, 20.34], [3.67, 10.112, 18.043], [6.99, 3.533, 16.134], [1.732, 6.041, 13.106], [8.124, 9.576, 15.726], [3.806, 7.557, 18.078], [3.04, 6.147, 15.319], [5.254, 6.378, 16.199], [8.153, 3.393, 10.419], [6.418, 9.532, 18.44], [6.189, 3.261, 17.164]]}, "run_times": ["melt and quench of 2 cells with the learned potential PET-MAD, 64 runs (162 atoms): 2,868 to 6,389 s each on 4 vCPUs (AMD EPYC).", "r²SCAN relaxation, 128 runs (162 atoms): 114 to 1,656 s each on 16 vCPUs (AMD EPYC, Intel Xeon).", "HSE06 single point, 4 runs (162 atoms): 556 to 766 s each on 16 vCPUs (AMD EPYC, Intel Xeon)."]}